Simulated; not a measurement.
{"formula": "Pr2O3", "space_group": "P-3m1", "property": "relaxed structure and ground state", "method": {"name": "PBE+D3", "program": "our DFT code", "in_general": "The crystal is relaxed with density functional theory in our DFT code, a plane-wave PAW code, using PBE+D3, with spin. That is PBE, a GGA functional, with the D3(BJ) correction for dispersion forces. DFT starts from a learned potential's guess (PET-MAD or PET-OMat) where that lies near the starting structure, and from the starting structure too where the guess goes far. A few collinear magnetic orders are tried wherever a moment survives, and the relaxation keeps the starting symmetry unless such an order lowers it. All this is at 0 K, for perfectly ordered crystals, without zero-point energy, spin–orbit coupling or a Hubbard U.", "caveats": ["Holding 4f in the core can leave false steps in formation energy against La and Lu, which keep it in the valence. We haven't measured them in PBE+D3. A frozen 4f shell overstates the lanthanides' contraction. In our r²SCAN tests against measured cells, insulators' volumes were typically 2% too large with Pr or Nd and 1 to 2% too small with Dy to Tm, against 0.5% too large with Y, La or Lu.", "A structure of 1926 has it in P321. This is the accepted one, in P-3m1.", "Our PAW files hold the 4f electrons of Pr in the core, as those of a trivalent ion, so its 4f moments and levels are left out unless a method treats that shell by name."]}, "notes": ["Pr is calculated as trivalent, with its 4f electrons held in the core, so their moment and levels are left out. Its PAW file is pslibrary's, regenerated by Quantum ESPRESSO 7.5's atomic code with an added f projector that was set by agreement with VASP.", "Holding 4f in the core can leave false steps in formation energy against La and Lu, which keep it in the valence. We haven't measured them in PBE+D3. A frozen 4f shell overstates the lanthanides' contraction. In our r²SCAN tests against measured cells, insulators' volumes were typically 2% too large with Pr or Nd and 1 to 2% too small with Dy to Tm, against 0.5% too large with Y, La or Lu."], "structure": {"cell": {"a": 3.889, "c": 6.078}, "sites": [["Pr", "2d", "1/3", "2/3", 0.2473], ["O", "1a", 0, 0, 0], ["O", "2d", "1/3", "2/3", 0.6452]], "relaxed_in": "PBE+D3", "starting_structure": "a calculated one from the Materials Project", "before_relaxation": {"space_group": "P-3m1", "cell": {"a": 3.889, "c": 6.059}, "sites": [["Pr", "2d", "1/3", "2/3", 0.2472], ["O", "1a", 0, 0, 0], ["O", "2d", "1/3", "2/3", 0.6455]]}}, "values": {"volume_Å3_per_atom": 15.92, "density_g_per_cm3": 6.88, "formation_energy_eV_per_atom": -3.32, "band_gap_eV": 3.77, "least_direct_gap_eV": 4.1, "magnetic_order_without_4f_moments": "none"}, "notes_on_the_results": {"notes": ["Relaxed Pr₂O₃: space group P-3m1, 5 atoms in the primitive cell, 15.92 Å³ per atom, 6.88 g/cm³", "Neighbours: Pr has 7 O (3 at 2.34, 1 at 2.42 and 3 at 2.70 Å). O1 has 6 Pr at 2.70 Å. O2 has 4 Pr (3 at 2.34 and 1 at 2.42 Å). The shortest Pr–Pr distance is 3.75 Å.", "Formation energy: −3.320 eV per atom, from double hcp Pr (space group P6_3/mmc) and O₂ molecules.", "Magnetism: no moments survive from a start with parallel spins. Pr's 4f moment is left out, since its 4f electrons are held in the core.", "Band gap (PBE+D3): 3.77 eV, indirect, from Γ to K. The least direct gap is 4.10 eV, at K."]}, "run_times": {"this_calculation": ["Our DFT code, PBE+D3 single point, 2 runs (5 atoms): 2 s (576 k-points) and 3 s (144 k-points, spin-polarised) on 4 vCPUs (AMD EPYC).", "Our DFT code, PBE+D3 relaxation (5 atoms, 144 k-points, 6 steps): 14 s on 4 vCPUs (Intel Xeon).", "Our DFT code, PBE+D3 single point with band energies, 2 runs (5 atoms, 144 k-points): 2 s (bands at 8 k-points) and 5 s (bands at 100 k-points) on 4 vCPUs.", "s-dftd3, D3 dispersion energies at several volumes (5 atoms): 1 s on 4 vCPUs (AMD EPYC).", "Together these used 1.8 vCPU-minutes."]}}